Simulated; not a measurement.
{"material": "amorphous SiO₂/largely crystalline HfO₂ with an oxide layer of 75% Mo and 25% Dy", "family": "dipole layers between amorphous silica and largely crystalline hafnia", "design": {"dopant": "Mo", "codopant": "Dy", "share": 25}, "added_cations_1e14_per_cm2": {"Dy": 1.81, "Mo": 5.44}, "method": "Learned potentials made this structure. NEP89 quenched the two films, and PET-MAD relaxed them, and then, with every mass set to 25 u, melted the middle of the stack at 5000 K, held it at 3200 K for 4.5 ps, cooled it to 1400 K in 9 ps and then to 100 K, and relaxed it. r²SCAN in our DFT code at 500 eV (PAW, Γ point, dipole correction) then relaxed it for up to 12 steps, towards 0.12 eV/Å. Atoms tagged 0 stayed where the potentials put them, and those tagged 2 moved as one body. The undoped stacks' and crystalline oxides' values were calculated beforehand in our DFT code, with the same PAW files. A threshold shift is the vacuum step of a blank, which is the same stack with a layer of HfO₂, less this stack's. The learned potential is poor for open 4f shells, so it melted Y in place of Dy, and only the DFT relaxation tells the two apart. There Dy is trivalent, with its 4f electrons held in the core, so their levels are left out of the gap.", "check_against_measurements": "This method missed its check: for six elements, differences between mean shifts were 0.32 V off, where 0.25 was allowed and predicting no change gives 0.44. That supports a large change's direction, and not its size. The other quantities are unchecked. Measured with Dy alone, in other stacks: about −0.25 V from a 1 nm cap, of which an unknown share reached the interface (Van Elshocht et al., Journal of Vacuum Science and Technology B 27, 209, 2009). No measured shift was compared for Mo.", "limits": "There is no silicon channel, gate metal or fixed charge, and the layer was put at the interface by hand. The potentials have no explicit long-range electrostatics. PET-MAD's energies favour large dipoles more than r²SCAN's do, so it probably exaggerates differences between layers. The slab's free faces can set its gap. The melt's height is fixed by an assumed volume for each oxide, which the added thickness mostly repeats.", "note": "This is one small glass. Its step scatters from glass to glass by 0.6 to 1.2 V, depending on the layer, so only the mean of many is a prediction. A state's shares are as our DFT code divides it among the atoms, and another division would give other shares.", "caution": "Some of these results are doubtful; see the notes after them.", "zero_of_the_shifts": "The blank only adds HfO₂ to HfO₂, which should shift nothing, yet its vacuum step lies 0.26 ± 0.05 V from that of the stack with no layer, for an unknown cause. So the zero of these shifts is unsure by about that much, and those from the blank were mostly more negative than the measured ones. This layer's mean shift is negative from the blank and positive from the stack with no layer, so the calculation doesn't show which way it moves a threshold.", "threshold_shift_of_all_cells_V": {"mean": -0.153, "standard_error": 0.077, "cells": 123, "mean_from_the_stack_with_no_layer": 0.105}, "r2SCAN": {"vacuum_step_hafnia_less_silica_eV": -2.744, "slab_gap_eV": 2.191, "highest_filled_state_shares": {"Si": 0.04, "O": 0.95, "Hf": 0.0, "Mo": 0.0, "Dy": 0.01}, "lowest_empty_state_shares": {"Si": 0.0, "O": 0.38, "Hf": 0.06, "Mo": 0.57, "Dy": 0.0}, "threshold_shift_V": 1.128, "largest_force_left_eV_per_angstrom": 0.113, "dopants": {"Dy": {"effective_coordination_number": 5.76, "oxygen_bond_angstrom": 2.285, "share_of_its_oxygens_on_Si": 0.45, "share_of_its_oxygens_on_Hf": 0.0}, "Mo": {"effective_coordination_number": 3.88, "oxygen_bond_angstrom": 1.776, "share_of_its_oxygens_on_Si": 0.08, "share_of_its_oxygens_on_Hf": 0.52}}, "Si_O_Si_bridges": 44, "oxygens_on_one_Si": 8, "O_O_bonds": 0}, "structure_from_the_learned_potentials": {"cell_angstrom": [10.5, 10.5, 30.0], "elements": "Si O Si O O O O O O Si O O O O Si Si O Si O Si O O O O Si O Si Si O O Si O O Si Si Si O O O Si O Si O O O Si Si Si Si O O O O O O O O O O O Si Si O O Si O O Si O O O O Hf O O O O O O O O O O O Hf Hf Hf O Hf O O O O O Hf Hf O O Hf O Hf O O O Hf O O O O Hf Hf O O Hf O O O O Hf Hf O O Hf Hf O O Hf O O Hf O O O Hf Hf O O O Hf O Hf O Hf O O O Mo O Dy O Mo O O O Mo O O O O O O O O O Dy O Mo Mo O O O Mo O", "tags": "11101010110010101110000110000110000010011010110111100110111000100001110011112122211211121222111221212222121122212221211121121112211112211221222211111111111111111111111111111", "positions_angstrom": [[5.628, 9.595, 13.379], [0.043, 0.869, 10.141], [3.457, 10.038, 11.364], [9.895, 1.526, 6.01], [4.358, 0.821, 10.962], [2.95, 8.216, 5.287], [5.811, 8.124, 14.108], [3.954, 6.67, 8.712], [8.658, 2.658, 12.173], [9.736, 2.742, 13.367], [7.539, 0.433, 5.241], [5.524, 9.154, 5.212], [8.612, 9.715, 14.979], [8.316, 4.594, 7.653], [6.952, 8.921, 10.703], [4.426, 3.384, 8.535], [3.55, 2.873, 12.527], [7.208, 4.491, 8.793], [1.856, 2.646, 10.254], [0.412, 2.685, 6.552], [1.203, 8.597, 7.199], [1.874, 0.763, 8.177], [1.94, 2.366, 6.136], [7.166, 5.93, 9.513], [8.044, 6.129, 10.852], [10.326, 4.081, 5.988], [7.068, 9.426, 5.683], [8.041, 10.284, 8.282], [0.317, 2.795, 8.181], [5.78, 8.359, 9.743], [0.487, 0.566, 11.664], [9.375, 7.399, 7.233], [2.1, 6.208, 6.782], [9.219, 7.242, 5.615], [4.06, 9.236, 5.942], [2.875, 1.327, 6.987], [0.506, 1.895, 12.643], [3.12, 4.274, 8.207], [8.546, 5.795, 5.29], [7.42, 3.424, 11.517], [6.59, 9.676, 12.074], [1.636, 7.568, 6.009], [7.871, 7.689, 11.21], [5.764, 4.244, 8.182], [7.571, 3.361, 9.899], [4.608, 2.359, 11.47], [8.265, 1.59, 6.118], [4.349, 8.243, 8.993], [0.49, 6.612, 10.37], [4.554, 3.225, 10.11], [7.73, 10.039, 9.823], [0.289, 7.352, 5.082], [3.415, 0.221, 5.943], [9.591, 5.798, 10.517], [3.39, 8.993, 10.094], [9.588, 9.929, 7.946], [3.114, 10.18, 18.858], [4.123, 9.509, 12.755], [9.889, 10.029, 12.308], [7.849, 1.303, 7.697], [10.303, 8.498, 7.996], [2.657, 5.803, 8.256], [1.482, 5.816, 9.361], [7.112, 9.356, 7.315], [8.732, 4.411, 6.109], [4.313, 8.902, 7.493], [8.168, 8.371, 5.081], [1.045, 1.775, 9.204], [1.927, 10.376, 11.726], [0.113, 8.007, 9.552], [4.19, 2.051, 7.633], [7.878, 3.098, 5.616], [1.086, 10.324, 19.428], [5.109, 5.669, 15.741], [0.538, 5.98, 21.33], [7.732, 0.359, 17.342], [0.667, 4.285, 24.918], [4.399, 0.112, 21.31], [4.168, 4.285, 24.918], [0.668, 9.534, 24.919], [9.42, 1.876, 22.909], [0.558, 0.51, 21.312], [3.056, 7.037, 13.983], [7.668, 9.533, 24.918], [7.524, 1.086, 15.495], [9.388, 4.818, 20.608], [5.675, 8.881, 21.174], [4.17, 9.533, 24.918], [2.496, 6.754, 20.551], [5.919, 9.851, 23.099], [5.917, 1.878, 22.909], [9.42, 9.85, 23.098], [6.666, 2.768, 16.044], [9.357, 6.694, 19.539], [5.715, 4.145, 16.961], [2.418, 8.383, 24.489], [4.165, 7.093, 24.856], [8.024, 3.158, 20.516], [9.419, 3.134, 24.491], [2.14, 4.606, 19.614], [4.169, 5.718, 23.388], [7.671, 4.284, 24.919], [7.671, 7.092, 24.859], [4.17, 1.844, 24.865], [9.652, 8.057, 20.923], [2.418, 4.602, 23.1], [4.149, 7.764, 20.896], [9.73, 4.533, 18.587], [9.42, 4.598, 23.096], [5.919, 3.133, 24.492], [9.42, 8.382, 24.49], [9.513, 9.702, 19.652], [0.669, 7.092, 24.862], [4.17, 0.471, 23.393], [2.413, 7.129, 22.905], [4.03, 5.107, 21.319], [0.67, 1.843, 24.864], [2.844, 7.123, 18.638], [2.748, 3.425, 21.11], [7.666, 9.572, 18.77], [2.42, 1.881, 22.91], [2.399, 1.888, 19.632], [9.325, 1.531, 20.769], [2.419, 3.135, 24.493], [5.757, 9.857, 19.377], [1.144, 8.431, 20.475], [0.834, 3.267, 18.705], [5.92, 4.601, 23.1], [5.92, 7.126, 22.907], [6.13, 4.014, 20.764], [7.572, 8.355, 20.696], [0.241, 3.274, 20.818], [5.858, 4.458, 18.94], [7.67, 0.468, 23.391], [0.668, 5.72, 23.389], [4.539, 2.622, 20.699], [7.89, 7.835, 17.764], [7.669, 1.842, 24.861], [0.67, 0.471, 23.392], [7.741, 0.502, 21.299], [7.671, 5.718, 23.389], [9.422, 7.126, 22.907], [5.919, 8.383, 24.488], [2.42, 9.854, 23.101], [9.312, 7.325, 13.532], [3.853, 3.399, 16.644], [9.723, 8.991, 13.842], [2.392, 1.635, 14.944], [0.833, 6.276, 14.103], [1.183, 6.403, 11.836], [4.718, 6.62, 14.217], [2.339, 4.46, 14.301], [9.121, 1.991, 14.648], [5.133, 1.66, 18.326], [8.792, 6.252, 17.653], [6.121, 2.617, 12.029], [7.568, 5.489, 21.313], [10.425, 4.198, 13.494], [1.004, 9.182, 17.668], [0.78, 8.732, 14.544], [7.553, 5.235, 17.0], [1.049, 3.351, 16.718], [5.053, 5.641, 12.892], [7.532, 5.014, 11.925], [1.792, 3.859, 11.963], [3.634, 8.686, 16.336], [4.246, 0.886, 19.55], [2.441, 3.195, 15.561], [9.818, 6.49, 16.326], [6.064, 0.256, 14.398], [10.367, 1.486, 18.901], [2.306, 7.998, 17.142], [1.736, 6.653, 16.18]]}, "structure_after_r2SCAN": {"cell_angstrom": [10.5, 10.5, 30.0], "elements": "Si O Si O O O O O O Si O O O O Si Si O Si O Si O O O O Si O Si Si O O Si O O Si Si Si O O O Si O Si O O O Si Si Si Si O O O O O O O O O O O Si Si O O Si O O Si O O O O Hf O O O O O O O O O O O Hf Hf Hf O Hf O O O O O Hf Hf O O Hf O Hf O O O Hf O O O O Hf Hf O O Hf O O O O Hf Hf O O Hf Hf O O Hf O O Hf O O O Hf Hf O O O Hf O Hf O Hf O O O Mo O Dy O Mo O O O Mo O O O O O O O O O Dy O Mo Mo O O O Mo O", "tags": "11101010110010101110000110000110000010011010110111100110111000100001110011112122211211121222111221212222121122212221211121121112211112211221222211111111111111111111111111111", "positions_angstrom": [[5.547, 9.531, 13.337], [0.01, 0.859, 10.117], [3.411, 10.032, 11.326], [9.895, 1.526, 6.01], [4.33, 0.821, 11.0], [2.95, 8.216, 5.287], [5.708, 8.065, 14.086], [3.954, 6.67, 8.712], [8.611, 2.671, 12.143], [9.678, 2.737, 13.338], [7.539, 0.433, 5.241], [5.524, 9.154, 5.212], [8.477, 9.71, 14.915], [8.316, 4.594, 7.653], [6.938, 8.914, 10.685], [4.426, 3.384, 8.535], [3.495, 2.891, 12.516], [7.204, 4.493, 8.781], [1.845, 2.604, 10.256], [0.412, 2.685, 6.552], [1.203, 8.597, 7.199], [1.874, 0.763, 8.177], [1.94, 2.366, 6.136], [7.148, 5.934, 9.498], [8.028, 6.129, 10.829], [10.326, 4.081, 5.988], [7.068, 9.426, 5.683], [8.041, 10.284, 8.282], [0.317, 2.795, 8.181], [5.75, 8.353, 9.756], [0.452, 0.566, 11.638], [9.375, 7.399, 7.233], [2.1, 6.208, 6.782], [9.219, 7.242, 5.615], [4.06, 9.236, 5.942], [2.875, 1.327, 6.987], [0.448, 1.899, 12.61], [3.12, 4.274, 8.207], [8.546, 5.795, 5.29], [7.365, 3.445, 11.51], [6.563, 9.625, 12.08], [1.636, 7.568, 6.009], [7.882, 7.694, 11.171], [5.764, 4.244, 8.182], [7.533, 3.368, 9.901], [4.568, 2.368, 11.476], [8.265, 1.59, 6.118], [4.333, 8.244, 8.98], [0.461, 6.602, 10.347], [4.536, 3.218, 10.111], [7.71, 10.045, 9.824], [0.289, 7.352, 5.082], [3.415, 0.221, 5.943], [9.57, 5.771, 10.489], [3.349, 9.009, 10.05], [9.588, 9.929, 7.946], [2.776, 10.387, 18.712], [4.062, 9.42, 12.686], [9.858, 10.032, 12.306], [7.849, 1.303, 7.697], [10.303, 8.498, 7.996], [2.657, 5.803, 8.256], [1.485, 5.81, 9.371], [7.112, 9.356, 7.315], [8.732, 4.411, 6.109], [4.313, 8.902, 7.493], [8.168, 8.371, 5.081], [1.03, 1.759, 9.188], [1.886, 10.37, 11.714], [0.096, 8.002, 9.553], [4.19, 2.051, 7.633], [7.878, 3.098, 5.616], [0.737, 10.361, 19.25], [4.934, 5.596, 15.588], [0.207, 6.093, 21.198], [7.508, 0.4, 17.232], [0.345, 4.408, 24.78], [4.108, 0.259, 21.162], [3.847, 4.409, 24.78], [0.346, 9.658, 24.78], [9.098, 1.999, 22.77], [0.237, 0.583, 21.163], [2.927, 7.05, 13.914], [7.347, 9.656, 24.779], [7.385, 1.093, 15.377], [9.095, 4.896, 20.468], [5.378, 9.014, 21.02], [3.848, 9.657, 24.78], [2.194, 6.894, 20.41], [5.597, 9.974, 22.96], [5.595, 2.001, 22.771], [9.098, 9.974, 22.959], [6.454, 2.738, 15.912], [9.038, 6.751, 19.38], [5.512, 4.108, 16.835], [2.096, 8.507, 24.351], [3.843, 7.217, 24.718], [7.729, 3.25, 20.396], [9.098, 3.257, 24.353], [1.8, 4.767, 19.471], [3.847, 5.842, 23.25], [7.349, 4.408, 24.781], [7.349, 7.215, 24.72], [3.848, 1.967, 24.727], [9.305, 8.124, 20.762], [2.096, 4.726, 22.962], [3.815, 7.939, 20.822], [9.427, 4.584, 18.449], [9.098, 4.721, 22.958], [5.597, 3.257, 24.354], [9.098, 8.506, 24.351], [9.173, 9.75, 19.472], [0.347, 7.215, 24.724], [3.848, 0.595, 23.254], [2.091, 7.253, 22.766], [3.698, 5.263, 21.182], [0.348, 1.966, 24.726], [2.637, 7.312, 18.537], [2.411, 3.596, 20.959], [7.335, 9.555, 18.566], [2.099, 2.004, 22.772], [2.133, 2.098, 19.479], [9.021, 1.614, 20.619], [2.097, 3.259, 24.355], [5.448, 9.917, 19.22], [0.809, 8.517, 20.326], [0.55, 3.347, 18.542], [5.598, 4.724, 22.962], [5.598, 7.25, 22.768], [5.852, 4.104, 20.636], [7.257, 8.426, 20.554], [-0.042, 3.365, 20.688], [5.628, 4.526, 18.815], [7.348, 0.592, 23.253], [0.346, 5.844, 23.25], [4.215, 2.765, 20.591], [7.606, 7.837, 17.543], [7.347, 1.965, 24.722], [0.348, 0.594, 23.254], [7.433, 0.595, 21.178], [7.349, 5.841, 23.251], [9.1, 7.25, 22.768], [5.597, 8.507, 24.35], [2.098, 9.978, 22.963], [9.25, 7.331, 13.463], [3.622, 3.392, 16.612], [9.637, 8.994, 13.82], [2.231, 1.66, 14.853], [0.729, 6.272, 14.04], [1.126, 6.406, 11.827], [4.579, 6.581, 14.078], [2.289, 4.488, 14.233], [9.033, 1.99, 14.609], [4.94, 1.77, 18.28], [8.537, 6.262, 17.473], [6.074, 2.644, 12.051], [7.274, 5.59, 21.18], [10.38, 4.182, 13.496], [0.719, 9.21, 17.529], [0.668, 8.736, 14.592], [7.336, 5.216, 16.802], [0.808, 3.409, 16.578], [4.896, 5.663, 12.702], [7.494, 5.035, 11.92], [1.746, 3.867, 11.912], [3.386, 8.784, 16.202], [3.928, 1.055, 19.443], [2.25, 3.218, 15.479], [9.633, 6.493, 16.203], [5.922, 0.214, 14.35], [10.086, 1.562, 18.763], [2.069, 8.072, 16.993], [1.607, 6.627, 16.122]]}, "notes_on_the_results": {"known_limit": "Where our DFT code holds a lanthanide's 4f shell in the core, it uses pslibrary's PAW files with an added f projector. That projector was set by agreement with VASP, so a repeat in VASP isn't wholly independent. "}, "run_times": ["melt and quench of 2 cells with the learned potential PET-MAD, 64 runs (173 atoms): 3,286 to 8,444 s each on 4 vCPUs (AMD EPYC, Intel Xeon).", "r²SCAN relaxation in our DFT code, 126 runs (173 atoms): 131 to 970 s each on 16 vCPUs (AMD EPYC, Intel Xeon).", "HSE06 single point in our DFT code, 4 runs (173 atoms): 811 to 1,374 s each on 16 vCPUs (AMD EPYC, Intel Xeon)."]}